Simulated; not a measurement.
{"formula": "Nb3O7F", "space_group": "Cm", "property": "lattice thermal conductivity", "of": {"temperature_K": 600}, "method": {"name": "the phonons' Boltzmann equation with three-phonon, four-phonon and isotope scattering, and wave-like tunnelling between branches, on forces from r²SCAN", "program": "The DFT code, phono3py 4.13 and FourPhonon 1.3, with our own scripts for the force constants", "known_error": "In our test of r²SCAN near 300 K on 7 crystals with such strongly damped phonons, it was typically a factor of 1.4 from the measured value, and mostly too low."}, "notes": ["The crystal is taken as perfectly ordered, and any mixing of its elements on one kind of site, as in a solid solution, would usually lower the conductivity, and greatly if their masses differ widely.", "The conductivity is a mean over directions, for the perfect lattice as it is at 0 K, whether or not that survives to this temperature.", "The force constants were fitted to the forces in 142 randomly displaced supercells, with Born charges found by perturbation theory with r²SCAN.", "The strongest bonds set the cubic forces' share, which says little of a loosely held atom.", "The carriers' medians are weighted by the heat that each mode carries, and that of the free path needn't be the product of the other two. These medians follow whichever modes still carry the heat, so more scattering can raise them.", "Branches are counted from the lowest at each wavevector.", "The phonons' mesh has 770 wavevectors, and a listed mode's share of the heat is that of all its equivalent wavevectors together. The modes nearest Γ also stand for the longer waves that the mesh misses, so their shares, and those of the lowest frequencies, depend on the mesh. The four-phonon rates are sampled at random, so the lifetime and share of a mode that is scattered mostly that way can be far off.", "Tunnelling between branches is in the conductivity, and is left out of the shares of the heat and of the medians.", "An element's sites are numbered in the order in which the structure lists them.", "Wavevectors q are in the reciprocal axes of the conventional cell.", "The remaining notes are on the crystal's structure and ground state.", "The gap in r²SCAN is typically 20 to 30% too narrow, by our tests."], "caution": "Some of these results are doubtful; see the notes after them.", "values": {"conductivity_W_per_m_K": 4.1, "conductivity_by_axis_W_per_m_K": {"a": 3.7, "b": 4.0, "c": 4.7}, "isotopically_pure_conductivity_W_per_m_K": 4.1, "conductivity_in_100_nm_grains_W_per_m_K": 3.7, "conductivity_by_axis_within_one_100_nm_grain_W_per_m_K": {"a": 3.1, "b": 3.5, "c": 4.4}, "frequency_below_which_heat_is_carried_in_100_nm_grains_cm-1": {"50%": 136, "90%": 813}, "percent_of_heat_by_the_lowest_three_branches_in_100_nm_grains": 47, "lattice_thermal_diffusivity_mm2_per_s": 1.3, "isochoric_heat_capacity_MJ_per_m3_K": 3.09, "heat_carriers": {"median_free_path_nm": 3.6, "median_speed_km_per_s": 3.4, "median_lifetime_ps": 1.0, "percent_of_heat_capacity_that_carries_half_the_heat": 2.3}, "frequency_below_which_heat_is_carried_cm-1": {"50%": 108, "90%": 795}, "percent_of_heat_by_frequency_cm-1": {"0 to 100": 48, "100 to 200": 20, "200 to 300": 11, "300 to 400": 4, "400 to 500": 1, "500 to 600": 3, "600 to 700": 2, "700 to 800": 2, "800 to 900": 6, "over 900": 4}, "percent_of_heat_by_branch": {"1": 25, "2": 17, "3": 13, "4": 4, "5": 4, "6": 3, "7 to 33": 35}, "modes_that_carry_the_most_heat": [{"branch": 1, "at": "q = (0, 1/7, 0)", "equivalent_wavevectors": 2, "frequency_cm-1": 25, "speed_km_per_s": 3.4, "lifetime_ps": 50, "percent_of_heat": 2.8}, {"branch": 1, "at": "q = (1/5, 1/7, 0)", "equivalent_wavevectors": 4, "frequency_cm-1": 32, "speed_km_per_s": 3.3, "lifetime_ps": 31, "percent_of_heat": 2.7}, {"branch": 1, "at": "q = (1/5, 0, 0)", "equivalent_wavevectors": 2, "frequency_cm-1": 20, "speed_km_per_s": 3.3, "lifetime_ps": 60, "percent_of_heat": 2.5}, {"branch": 3, "at": "q = (1/5, 0, 0)", "equivalent_wavevectors": 2, "frequency_cm-1": 54, "speed_km_per_s": 8.3, "lifetime_ps": 7.4, "percent_of_heat": 2.0}, {"branch": 3, "at": "q = (1/5, 1/7, 0)", "equivalent_wavevectors": 4, "frequency_cm-1": 82, "speed_km_per_s": 7.5, "lifetime_ps": 3.6, "percent_of_heat": 1.6}, {"branch": 2, "at": "q = (1/5, 0, 0)", "equivalent_wavevectors": 2, "frequency_cm-1": 29, "speed_km_per_s": 4.6, "lifetime_ps": 16, "percent_of_heat": 1.3}, {"branch": 2, "at": "q = (0, 1/7, 0)", "equivalent_wavevectors": 2, "frequency_cm-1": 35, "speed_km_per_s": 4.6, "lifetime_ps": 11, "percent_of_heat": 1.2}, {"branch": 3, "at": "q = (0, 1/7, 0)", "equivalent_wavevectors": 2, "frequency_cm-1": 63, "speed_km_per_s": 7.7, "lifetime_ps": 4.1, "percent_of_heat": 1.2}], "heat_capacity_weighted_anharmonic_linewidth_percent_of_frequency": 6.1, "cubic_forces_at_classical_thermal_displacements_percent_of_harmonic": 20, "four_phonon_percent_of_heat_carrying_phonons_scattering": 19, "tunnelling_percent_of_conductivity": 23}, "structure": {"cell": {"a": 10.667, "b": 6.418, "c": 3.943, "beta": 90.16}, "sites": [["Nb", "2a", 0, 0, 0], ["Nb", "2a", 0.3019, 0, 0.1137], ["Nb", "2a", 0.6045, 0, 0.0911], ["O", "2a", 0.302, 0, 0.5639], ["O", "2a", 0.6134, 0, 0.5434], ["O", "2a", 0.9913, 0, 0.5493], ["O", "4b", 0.1569, 0.192, 0.0439], ["O", "4b", 0.4475, 0.1922, 0.0556], ["F", "2a", 0.8024, 0, 0.0476]], "relaxed_in": "r²SCAN", "starting_structure": "a guess, made by putting other elements into another crystal's structure, and relaxing or resizing it with learned potentials"}, "ground_state": {"method": "r²SCAN", "program": "dft", "energy_above_hull_meV_per_atom": 1, "magnetic_order": "none"}, "notes_on_the_results": {"notes": ["The conductivity would be 22% higher without four-phonon scattering, and 1% lower in the relaxation-time approximation.", "Our own correction for the longest sound waves, which phono3py's mesh samples poorly, gives 8% of the conductivity.", "The grains' walls are taken to scatter every phonon. The conductivity in grains includes 0.97 W/(m K) of tunnelling, which was calculated again with the walls' scattering added to the modes' widths. The values by axis within one grain include tunnelling.", "Tunnelling isn't calculated again for the mean values without four-phonon scattering and with one isotope of each element, but is held at 0.97 W/(m K).", "By the fitted force constants, the lowest optical mode at Γ is 104 cm⁻¹, moving the atoms mostly along b, with 72% of its kinetic energy on O (50% on O1 and 10% on O5), 16% on Nb (11% on Nb2) and 12% on F; and the lowest mode of the waves that double the cell, at q = (1, 0, 1/2), is 40 cm⁻¹, with 92% of its kinetic energy on O (31% on O1 and 20% on O5). Under 40 cm⁻¹ the fit can be off by tens of cm⁻¹, and can hide a weak instability. A mode can be low because its atoms are heavy, so these shares needn't show which atom is held most loosely.", "At 600 K its phonons are strongly damped. Heat then also shifts their frequencies, which is left out, and can change the value by a third or more.", "A separate calculation of its harmonic spectrum, by frozen waves, found no imaginary mode at its own wavevectors."]}, "run_times": {"this_property": ["Drawing of randomly displaced supercells: 2 s on 4 vCPUs (AMD EPYC).", "r²SCAN single point, 104 runs: from 8 s (33 atoms, 4 k-points) to 21 s (44 atoms, 8 k-points) on 4 vCPUs (AMD EPYC), summing to 26 min.", "r²SCAN single point, 42 runs (55 atoms): from 7 s (2×2×2 k-mesh) to 16 s (8 k-points) on 16 vCPUs, summing to 6.2 min.", "r²SCAN DFPT permittivity and Born charges with their ground state (11 atoms, 72 k-points, further k-points of its own for the field's response): 15 s on 16 vCPUs (AMD EPYC).", "phono3py and FourPhonon, phonon Boltzmann transport with three-phonon scattering and randomly sampled four-phonon processes, after a fit of force constants to given forces (11 atoms, 770 three-phonon q-points): 14 min on 16 vCPUs (AMD EPYC).", "Together these used 7.1 vCPU-hours."]}}